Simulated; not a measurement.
{"formula": "FrBr2", "space_group": "I4/mmm", "property": "lattice thermal conductivity", "of": {"temperature_K": 300}, "method": {"name": "the phonons' Boltzmann equation with three-phonon, four-phonon and isotope scattering, and wave-like tunnelling between branches, on forces from r²SCAN+rVV10", "program": "The DFT code, phono3py 4.13 and FourPhonon 1.3, with our own scripts for the force constants", "known_error": "In our tests near 300 K, some in PBEsol, crystals that were too anharmonic for this method or had imaginary modes came out at 0.3 to 4 times the measured value."}, "notes": ["An element's sites are numbered in the order in which the structure lists them.", "Fr is taken as one isotope, and the defects that radioactive decay leaves in a real crystal, which lower its conductivity, are left out.", "Wavevectors q are in the reciprocal axes of the conventional cell.", "The vibrations are calculated without spin–orbit coupling, which can shift them with such heavy atoms.", "The remaining notes are on the crystal's structure and ground state.", "Nearly all the compounds of Fr from which the hull is built are copies of like elements' compounds, so a missing competing phase is likelier than usual.", "The gap of a halide in r²SCAN+rVV10 is typically 25 to 35% too narrow, by our tests."], "caution": "Some of these results are doubtful; see the notes after them.", "values": {"conductivity_W_per_m_K": null}, "structure": {"cell": {"a": 4.938, "c": 21.842}, "sites": [["Fr", "4e", 0, 0, 0.1422], ["Br", "4e", 0, 0, 0.3089], ["Br", "4e", 0, 0, 0.4427]], "relaxed_in": "r²SCAN+rVV10", "starting_structure": "a guess, made by putting other elements into another crystal's structure, with its cell estimated from like compounds, by learned potentials and a fit to DFT's volumes"}, "ground_state": {"method": "r²SCAN+rVV10", "program": "dft", "energy_above_hull_meV_per_atom": 30, "magnetic_order": "none"}, "notes_on_the_results": {"notes": ["The conductivity isn't settled, since in displacements as large as thermal motion's at 300 K the cubic forces are 31.1% of the harmonic ones, and we trust force constants of the lattice at rest only up to 30%. Its phonons' widths are on average 8.0% of their frequencies. The fitted force constants give no imaginary phonon.", "The solution itself came to 0.64 W/(m K), as a mean over directions. That and the figures below may be far off, and count as no values. In our tests, crystals that were too anharmonic mostly came out at 0.4 to 0.9 times their measured conductivities, but CuI at 4 times. The force constants were fitted to the forces in 108 randomly displaced supercells, with Born charges found by perturbation theory with r²SCAN.", "By direction, the solution came to 0.67 W/(m K) in the plane of a and b, and 0.58 along c.", "The heat capacity is 0.92 MJ/(m³ K). In displacements as large as classical thermal motion's, the cubic forces are 31% of the harmonic ones. The strongest bonds set that figure, which says little of a loosely held atom. Over all the modes, most of which carry little heat, the phonons' widths are on average 8.0% of their frequencies, and would be 4.8% without four-phonon scattering. Four-phonon collisions make 26% of the scattering of those that carry the heat.", "Half of the heat is carried by phonons below 19 cm⁻¹, and nine tenths below 38, in a spectrum that reaches 216 and whose widest gap runs from 136 to 208. Half is carried by free paths of over 11 nm, in modes that hold 2.6% of the heat capacity. Half is carried by phonons that are faster than 1.5 km/s, and half by those that live longer than 7.5 ps. These medians follow whichever modes still carry the heat, so more scattering can raise them.", "By frequency, in steps of 10 cm⁻¹ from zero, the shares of the heat are 14, 41, 28, 10, 2 and 0%, with 5% above 60. By branch, counted from the lowest at each wavevector, the first 6 carry 29, 28, 16, 10, 8 and 4%, and the other 12 together 6%.", "These are the 8 modes with the largest shares of the heat on this mesh of 1,734 wavevectors, each with its number of equivalent wavevectors, its frequency, speed and lifetime, and their joint share: branch 2 at q = (1/17, 0, 1/3), ×8, 8 cm⁻¹, 1.7 km/s, 37 ps, 2.3%; branch 1 at q = (2/17, 1/17, 1/3), ×16, 10 cm⁻¹, 1.7 km/s, 24 ps, 2.1%; branch 3 at q = (1/17, 0, 0), ×4, 7 cm⁻¹, 1.9 km/s, 52 ps, 1.9%; branch 2 at q = (2/17, 1/17, 1/3), ×16, 14 cm⁻¹, 2.2 km/s, 11 ps, 1.8%; branch 3 at q = (1/17, 0, 1/3), ×8, 13 cm⁻¹, 2.5 km/s, 13 ps, 1.8%; branch 1 at q = (3/17, 2/17, 1/3), ×16, 12 cm⁻¹, 1.4 km/s, 23 ps, 1.3%; branch 2 at q = (2/17, 1/17, 0), ×8, 9 cm⁻¹, 1.8 km/s, 24 ps, 1.3%; branch 2 at q = (1/17, 1/17, 1/3), ×8, 13 cm⁻¹, 2.1 km/s, 14 ps, 1.2%. The modes nearest Γ also stand for the longer waves that the mesh misses, so their shares, and those of the lowest frequencies, depend on the mesh. The four-phonon rates are sampled at random, so the lifetime and share of a mode that is scattered mostly that way can be far off.", "It would be 36% higher without four-phonon scattering, the same with one isotope of each element, and 1% higher by relaxation times. Tunnelling between modes gives 14% of it, or 0.09 W/(m K), which is left out of the shares of the heat above. Our own correction for the longest sound waves, which phono3py's mesh samples poorly, gives 5% of the conductivity. In grains of 100 nm, whose walls scatter every phonon, it is 0.56 W/(m K), or 88% as much. That includes 0.09 W/(m K) of tunnelling, which was calculated again with the walls' scattering added to the modes' widths. Of the heat in those grains, tunnelling aside, half is carried below 20 cm⁻¹ and nine tenths below 39, and the lowest three branches carry 69%. With tunnelling, the conductivity within such a grain is 0.58 W/(m K) along a, 0.58 along b and 0.52 along c. Tunnelling isn't calculated again for the mean values without four-phonon scattering and with one isotope of each element, but is held at 0.09 W/(m K).", "By the fitted force constants, the lowest optical mode at Γ is 16 cm⁻¹, moving the atoms mostly perpendicular to c, with 71% of its kinetic energy on Fr and 29% on Br (25% on Br1); and the lowest mode of the waves that double the cell, at the zone-boundary point q = (0, 0, 1), is 9 cm⁻¹, moving the atoms mostly perpendicular to c, with 67% of its kinetic energy on Fr and 33% on Br (28% on Br1). Under 40 cm⁻¹ the fit can be off by tens of cm⁻¹, and can hide a weak instability. A mode can be low because its atoms are heavy, so these shares needn't show which atom is held most loosely.", "At 300 K its phonons are strongly damped. Heat then also shifts their frequencies, which is left out, and can change the value by a third or more.", "A separate calculation of its harmonic spectrum, by frozen waves, found no imaginary mode at its own wavevectors.", "The remaining notes are on the crystal's structure and ground state.", "The crystal's relaxation began in space group P-1 with 6 atoms in the primitive cell, and ended within 0.03 Å of the higher symmetry of space group I4/mmm."]}, "run_times": {"this_property": ["Drawing of randomly displaced supercells: 1 s on 4 vCPUs (AMD EPYC).", "r²SCAN+rVV10 single point, 70 runs: from 67 s (18 atoms, 2×2×2 k-mesh) to 7.2 min (30 atoms, 3 k-points) on 4 vCPUs, summing to 3.7 h.", "r²SCAN+rVV10 single point, 42 runs: from 24 s (24 atoms, 2×2×2 k-mesh) to 81 s (30 atoms, 2×2×2 k-mesh) on 16 vCPUs, summing to 30 min.", "r²SCAN DFPT permittivity and Born charges with their ground state (6 atoms, 60 k-points, 120-point k-mesh for the field's response in a reduced basis, 840-point k-mesh for the sum of the electric susceptibility): 95 s on 16 vCPUs (AMD EPYC).", "phono3py and FourPhonon, phonon Boltzmann transport with three-phonon scattering and randomly sampled four-phonon processes, after a fit of force constants to given forces (6 atoms, 1,734 three-phonon q-points): 2.5 min on 16 vCPUs (Intel Xeon).", "Together these used 24 vCPU-hours."]}}